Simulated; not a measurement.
{"formula": "Er2Ru2O7", "space_group": "Fd-3m", "property": "band gap", "method": {"name": "HSE06, without phonons or spin–orbit coupling", "program": "our DFT code", "known_error": "In our one test on a magnet of a 4d or 5d metal HSE06's gap was about 2 eV wider than the measured one, and in 44 magnetic insulators of 3d metals it missed by 0.7 eV on average."}, "notes": ["Whether the gap is direct is judged in the zone of the magnetic cell, which is twice as large as the crystal's primitive cell and folds its bands.", "Real 4f levels can lie within the gap, and absorb light below it.", "The remaining notes are on the crystal's structure and ground state.", "Er is calculated as trivalent, with its 4f electrons held in the core, so their moment and levels are left out. Its PAW file is pslibrary's, regenerated with an added f projector that was set by agreement with VASP.", "r²SCAN can choose the wrong magnetic order, or give one to a crystal that really has none."], "caution": "Some of these results are doubtful; see the notes after them.", "values": {"band_gap_eV": 1.56, "gap_type": "indirect", "least_direct_gap_eV": 1.77}, "structure": {"origin_choice": 2, "cell": {"a": 10.08}, "sites": [["Er", "16c", 0, 0, 0], ["Ru", "16d", 0.5, 0.5, 0.5], ["O", "8a", 0.125, 0.125, 0.125], ["O", "48f", 0.4118, 0.125, 0.125]], "relaxed_in": "r²SCAN", "starting_structure": "a measured one from the Crystallography Open Database"}, "ground_state": {"method": "r²SCAN", "program": "our DFT code", "energy_above_hull_meV_per_atom": 0, "band_gap_eV": 0.12, "magnetic_order_without_4f_moments": "antiferromagnetic", "kind_of_order_is_decided_in_this_method": false}, "notes_on_the_results": {"notes": ["HSE06 can hold up moments and open a false gap in a compound of a 4d or 5d metal that is really a metal, as many ruthenates and molybdates are.", "The remaining notes are on the crystal's structure and ground state.", "The magnetic order is undecided, since the states that were compared may fill their orbitals differently.", "In its magnetic order, a distortion shifts atoms by up to 0.02 Å, which is averaged out in the structure that is given.", "The ground state leaves out spin–orbit coupling, which is strong on Ru, and can change or remove the moments, and with them the order and any gap."]}, "run_times": {"this_property": ["Our DFT code, HSE06 single point with band energies (44 atoms, 18 k-points, bands at 4 k-points, spin-polarised): 10 min on 32 vCPUs (AMD EPYC)."]}}